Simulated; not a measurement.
{"formula": "FeNi2InN", "space_group": "P4/mmm", "property": "magnetic moments under pressure", "method": {"name": "r²SCAN, from cells of slightly less and more volume with the shape and atoms relaxed, at 0 K", "program": "dft", "known_error": "In our tests of r²SCAN on three strongly magnetic metals, the net moment's fall with pressure was within 12% of the measured one in two of them, but three times too small in YFe₂, and in 29 crystals whose d ln m/d ln V was 1 or more, another meta-GGA found no magnetic order in half, and typically differed by a factor of two in the rest."}, "notes": ["The remaining notes are on the crystal's structure and ground state.", "r²SCAN can give a metal moments that are too large, or that the real one lacks, and can choose the wrong order."], "structure": {"cell": {"a": 3.877, "c": 3.838}, "sites": [["Fe", "1a", 0, 0, 0], ["Ni", "2e", 0, 0.5, 0.5], ["In", "1c", 0.5, 0.5, 0], ["N", "1b", 0, 0, 0.5]], "relaxed_in": "r²SCAN", "starting_structure": "a calculated one from the Alexandria database"}, "values": {"log_moment_slope_with_log_volume": 1.03, "hydrostatic_bulk_modulus_GPa": 186}, "ground_state": {"method": "r²SCAN", "program": "dft", "energy_above_hull_meV_per_atom": 49, "magnetic_order": "ferromagnetic"}, "notes_on_the_results": {"notes": ["With 2% less and more volume (steps of 0.02 in ln V), and the shape and atoms relaxed, in the same magnetic order, the pressure changes by +3.91 and −3.53 GPa, which is a bulk modulus of 186 GPa. Each 1% of volume changes a by 0.35% and c by 0.30%.", "The integral of the spin density's size, which is 0.61 μB per atom, changes by −2.00% when squeezed and by +2.12% when stretched, so d ln m/d ln V is 1.03. The net moment changes by −0.013 and +0.015 μB per formula unit."]}, "run_times": {"this_property": ["r²SCAN relaxation in a fixed cell, 5 runs (5 atoms, 1,458 k-points, spin-polarised, 1 step): 6 to 8 s each on 16 vCPUs (AMD EPYC), summing to 37 s."]}}